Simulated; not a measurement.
{"material": "amorphous Y₀.₆Zr₀.₄O₁.₇ on InGaP₂", "family": "amorphous insulators on silicon, germanium and other cubic channels", "design": {"channel": "InGaP2", "host": "Y", "guest": "Zr", "share": 0.4, "nitrogen": 0}, "what": "one periodic stack of amorphous Y₀.₆Zr₀.₄O₁.₇ and InGaP₂(001), with two interfaces", "formula": "Ga24In24Y28Zr19O92P40", "method": "A stack is periodic, with two abrupt interfaces on InGaP₂(001), and has no native oxide, interlayer, hydrogen or fixed charge. Both of the channel's faces end in Ga and In. The insulator has just enough extra anions to take the electrons of the faces' cut bonds. The channel is an unstrained, ordered cell of eight atoms, and not a random alloy. The insulator was melted and quenched between the faces by the learned potential PET-MAD, with every mass set to 25 u, under restraints that keep the channel whole, its back bonds free of anions, the anions apart and the film unpolarised. Then r²SCAN relaxed it for up to about eight steps at one k-point, with the channel's inner planes held, and lined up the two sides by the potentials at their atoms. The insulator's edges are medians over 6 cells of the glass alone, which PET-MAD quenched and r²SCAN relaxed. They are from PBE0 with 1/ε∞ of exact exchange, in one snapshot of PET-MAD's zero-point and 300 K vibrations. The channel's edges are HSE06's at r²SCAN's lattice, with the valence edge raised as spin–orbit coupling raises r²SCAN's. The code is our DFT code, but for the channel's lattice and spin–orbit shift and the glass's ε∞, which are VASP's.", "check_against_measurements": {"summary": "This method failed its check, against internal photoemission from one group on 12 channels and photoemission from seven groups on silicon. Between channels, a change in the insulator's conduction edge over the channel's valence edge was 0.68 eV off (root mean square), where 0.5 was allowed and predicting no change gives 0.70. A change of insulator was 0.69 eV off for electrons, against 0.64, and 0.87 for holes, against 0.92. Without silica, both were about twice as far off as predicting no change. Against internal photoemission, the conduction edges of insulators other than silica lay 0.5 eV too low on silicon, on average, and 0.5 eV too high on germanium. Barriers for holes were 0.7 eV too high on average, and Al₂O₃'s and HfO₂'s on silicon 0.9 to 2.3 eV too high. Nine of the alloy channels weren't compared, SiGe among them. The channel's gap, which the barrier for electrons subtracts, is unchecked, as are the density, the permittivity and the bonds.", "properties": {}}, "caveats": ["The potential feels no long-range field, and it sets where the ions near the interface end up, and so the interface's dipole. Melting eight pairs again in r²SCAN moved their mean barriers by up to 0.7 eV, and the standard errors leave that out.", "A stack has a gap if r²SCAN gives it over 0.3 eV at its one k-point. The others are averaged in, and the mean is unsound if they are the majority.", "By our own rule, a cell is partly crystallised if its cations' strongest Bragg peak is over half a perfect crystal's. Glassy ones have 0.15 to 0.4 of it, and some lie between.", "The hybrid's gaps of these glasses can miss those of real films by about 2 eV either way. Silica's is 9.9 eV against a measured 8.9 (Afanas'ev and Stesmans, 2000)."], "this_stack": {"electron_barrier_ev": 2.059, "hole_barrier_ev": 2.033, "r2scan_gap_at_one_k_point_ev": 1.926}, "mean_of_all_stacks": {"electron_barrier_ev": 1.695, "hole_barrier_ev": 2.395, "percent_with_a_gap": 100.0}, "partly_crystallised": false, "strongest_bragg_peak_of_the_cations": 0.297, "mean_atom_of_the_channel_faces": {"bonds_to_insulator_anions": 2.125, "bonds_to_insulator_cations": 0.0, "bonds_along_the_face": 0.0, "share_with_under_four_bonds": 0.0}, "largest_force_left_ev_angstrom": 0.09, "quench_ps": 13.8, "structure_from_learned_potential": {"lattice_angstrom": [[11.355, 0.0, 0.0], [0.0, 11.355, 0.0], [0.0, 0.0, 31.906]], "sites_fractional": [["Ga", 0.0001, 0.9956, 0.4393], ["In", 0.232, 0.1984, 0.4568], ["Ga", 0.0123, 0.4938, 0.4342], ["In", 0.2258, 0.7204, 0.4408], ["Ga", 0.4929, 0.0103, 0.4482], ["In", 0.7833, 0.2906, 0.436], ["Ga", 0.5424, 0.5348, 0.4616], ["In", 0.7779, 0.7672, 0.4525], ["P", 0.1308, 0.3524, 0.4021], ["P", 0.3837, 0.1307, 0.4023], ["P", 0.1136, 0.8671, 0.3975], ["P", 0.3986, 0.6208, 0.408], ["P", 0.6124, 0.3925, 0.4055], ["P", 0.8932, 0.133, 0.3976], ["P", 0.6167, 0.8765, 0.4068], ["P", 0.8876, 0.6323, 0.4008], ["Ga", 0.0073, 0.2529, 0.354], ["In", 0.2531, 0.002, 0.3563], ["Ga", 0.9978, 0.7483, 0.3536], ["In", 0.2585, 0.4974, 0.3594], ["Ga", 0.5, 0.2556, 0.3579], ["In", 0.7467, 0.9997, 0.3582], ["Ga", 0.5036, 0.7526, 0.3597], ["In", 0.7502, 0.5062, 0.3565], ["P", 0.1144, 0.125, 0.3114], ["P", 0.3856, 0.375, 0.3114], ["P", 0.1144, 0.625, 0.3114], ["P", 0.3856, 0.875, 0.3114], ["P", 0.6144, 0.125, 0.3114], ["P", 0.8856, 0.375, 0.3114], ["P", 0.6144, 0.625, 0.3114], ["P", 0.8856, 0.875, 0.3114], ["Ga", 0.0, 0.0, 0.2669], ["In", 0.25, 0.25, 0.2669], ["Ga", 0.0, 0.5, 0.2669], ["In", 0.25, 0.75, 0.2669], ["Ga", 0.5, 0.0, 0.2669], ["In", 0.75, 0.25, 0.2669], ["Ga", 0.5, 0.5, 0.2669], ["In", 0.75, 0.75, 0.2669], ["P", 0.1144, 0.375, 0.2224], ["P", 0.3856, 0.125, 0.2224], ["P", 0.1144, 0.875, 0.2224], ["P", 0.3856, 0.625, 0.2224], ["P", 0.6144, 0.375, 0.2224], ["P", 0.8856, 0.125, 0.2224], ["P", 0.6144, 0.875, 0.2224], ["P", 0.8856, 0.625, 0.2224], ["Ga", 0.0, 0.25, 0.1779], ["In", 0.25, 0.0, 0.1779], ["Ga", 0.0, 0.75, 0.1779], ["In", 0.25, 0.5, 0.1779], ["Ga", 0.5, 0.25, 0.1779], ["In", 0.75, 0.0, 0.1779], ["Ga", 0.5, 0.75, 0.1779], ["In", 0.75, 0.5, 0.1779], ["P", 0.1144, 0.125, 0.1335], ["P", 0.3856, 0.375, 0.1335], ["P", 0.1144, 0.625, 0.1335], ["P", 0.3856, 0.875, 0.1335], ["P", 0.6144, 0.125, 0.1335], ["P", 0.8856, 0.375, 0.1335], ["P", 0.6144, 0.625, 0.1335], ["P", 0.8856, 0.875, 0.1335], ["Ga", 0.998, 0.0037, 0.0903], ["In", 0.2488, 0.2524, 0.0888], ["Ga", 0.0031, 0.4991, 0.0888], ["In", 0.2488, 0.7506, 0.0898], ["Ga", 0.5093, 0.9955, 0.0888], ["In", 0.7473, 0.2502, 0.0869], ["Ga", 0.5042, 0.5017, 0.0869], ["In", 0.7582, 0.7398, 0.0878], ["P", 0.1148, 0.3783, 0.0423], ["P", 0.3975, 0.1321, 0.0478], ["P", 0.1221, 0.8897, 0.0471], ["P", 0.3795, 0.6263, 0.0447], ["P", 0.6313, 0.3875, 0.0383], ["P", 0.8759, 0.1094, 0.0439], ["P", 0.6288, 0.869, 0.0434], ["P", 0.8963, 0.616, 0.0404], ["Ga", 0.9944, 0.2394, 0.0062], ["In", 0.2676, 0.0056, 0.0037], ["Ga", 0.0109, 0.7637, 0.0054], ["In", 0.2626, 0.4909, 0.9964], ["Ga", 0.4906, 0.27, 0.0028], ["In", 0.78, 0.9594, 0.9921], ["Ga", 0.4901, 0.7604, 0.0034], ["In", 0.7976, 0.4729, 0.9865], ["O", 0.2227, 0.759, 0.5058], ["Zr", 0.4797, 0.5431, 0.5767], ["O", 0.3275, 0.5533, 0.737], ["O", 0.078, 0.6498, 0.6845], ["O", 0.7488, 0.8725, 0.8039], ["O", 0.6546, 0.3527, 0.8969], ["Y", 0.5007, 0.5943, 0.6946], ["Y", 0.9187, 0.7843, 0.574], ["O", 0.0707, 0.1447, 0.8057], ["Y", 0.9996, 0.063, 0.5914], ["O", 0.6911, 0.2849, 0.6787], ["O", 0.4142, 0.3446, 0.8549], ["O", 0.9575, 0.8651, 0.6419], ["O", 0.3431, 0.8761, 0.6648], ["O", 0.5121, 0.7742, 0.8262], ["O", 0.6919, 0.7859, 0.9038], ["O", 0.3365, 0.77, 0.8906], ["O", 0.8154, 0.3818, 0.5677], ["O", 0.5852, 0.2213, 0.7649], ["O", 0.9992, 0.6338, 0.775], ["O", 0.8738, 0.6407, 0.6331], ["O", 0.5096, 0.9415, 0.8883], ["O", 0.287, 0.726, 0.8038], ["Y", 0.2667, 0.2358, 0.8305], ["O", 0.6558, 0.5917, 0.5751], ["O", 0.6245, 0.6663, 0.4794], ["Y", 0.7077, 0.9461, 0.8653], ["O", 0.9155, 0.1762, 0.6372], ["Zr", 0.7465, 0.4864, 0.8634], ["Zr", 0.2445, 0.3067, 0.5687], ["O", 0.1269, 0.0453, 0.4732], ["O", 0.6158, 0.924, 0.5394], ["O", 0.1054, 0.3794, 0.532], ["O", 0.851, 0.403, 0.7508], ["O", 0.9116, 0.4034, 0.4671], ["O", 0.3282, 0.2624, 0.765], ["O", 0.7956, 0.5499, 0.9277], ["Y", 0.4577, 0.0707, 0.5413], ["O", 0.4321, 0.905, 0.9822], ["O", 0.8904, 0.3147, 0.9689], ["Zr", 0.1516, 0.1245, 0.9214], ["Y", 0.1141, 0.0224, 0.745], ["O", 0.8264, 0.6422, 0.8434], ["Y", 0.1698, 0.5726, 0.5298], ["O", 0.0139, 0.9064, 0.7921], ["O", 0.2983, 0.2069, 0.5174], ["O", 0.2021, 0.7408, 0.6151], ["Y", 0.7689, 0.0533, 0.509], ["O", 0.4742, 0.4005, 0.6992], ["Y", 0.4325, 0.5976, 0.8101], ["O", 0.0607, 0.6341, 0.888], ["O", 0.5336, 0.5699, 0.8742], ["Y", 0.9051, 0.5596, 0.7179], ["O", 0.0283, 0.62, 0.5694], ["Zr", 0.2085, 0.9288, 0.5179], ["O", 0.1216, 0.5788, 0.4639], ["Y", 0.8127, 0.1461, 0.6888], ["O", 0.7192, 0.8037, 0.6016], ["Zr", 0.295, 0.3771, 0.7204], ["O", 0.2737, 0.2606, 0.6737], ["Y", 0.1746, 0.6705, 0.7522], ["O", 0.9783, 0.1125, 0.8983], ["O", 0.0668, 0.9083, 0.5546], ["O", 0.8904, 0.376, 0.8687], ["Y", 0.5849, 0.2481, 0.8343], ["O", 0.5224, 0.9488, 0.7471], ["O", 0.4416, 0.1083, 0.8239], ["O", 0.589, 0.7744, 0.6936], ["O", 0.7675, 0.249, 0.499], ["O", 0.9834, 0.1731, 0.7232], ["Y", 0.3502, 0.8964, 0.832], ["O", 0.395, 0.3799, 0.9782], ["Zr", 0.6435, 0.7417, 0.5408], ["Y", 0.6227, 0.7863, 0.7657], ["O", 0.8989, 0.8304, 0.9699], ["O", 0.2569, 0.5162, 0.928], ["O", 0.8343, 0.9831, 0.5698], ["Zr", 0.6784, 0.9814, 0.5991], ["Zr", 0.8959, 0.7674, 0.7994], ["O", 0.5208, 0.2034, 0.9505], ["Y", 0.2961, 0.084, 0.6381], ["O", 0.7312, 0.134, 0.8563], ["O", 0.1833, 0.2743, 0.8956], ["Zr", 0.4423, 0.1097, 0.7596], ["O", 0.1368, 0.0185, 0.6685], ["Y", 0.7593, 0.4769, 0.6269], ["O", 0.4522, 0.1045, 0.6878], ["Y", 0.6594, 0.3964, 0.742], ["Zr", 0.0511, 0.5615, 0.6297], ["Zr", 0.5128, 0.9331, 0.6821], ["O", 0.8144, 0.7385, 0.7387], ["O", 0.1362, 0.7171, 0.9721], ["O", 0.3929, 0.2103, 0.5948], ["Zr", 0.9333, 0.3248, 0.5258], ["O", 0.9423, 0.4393, 0.6584], ["O", 0.4583, 0.7178, 0.5556], ["Y", 0.008, 0.3125, 0.7728], ["O", 0.4314, 0.6343, 0.6308], ["Y", 0.4688, 0.4134, 0.9135], ["O", 0.5022, 0.9447, 0.6156], ["O", 0.505, 0.6737, 0.9556], ["O", 0.2865, 0.0159, 0.774], ["Y", 0.7808, 0.7791, 0.6677], ["O", 0.5277, 0.4571, 0.5125], ["O", 0.5799, 0.102, 0.4849], ["O", 0.1438, 0.8405, 0.7247], ["Y", 0.074, 0.4342, 0.8779], ["O", 0.107, 0.142, 0.9815], ["O", 0.8105, 0.7543, 0.5183], ["Zr", 0.0189, 0.0125, 0.845], ["O", 0.1533, 0.4223, 0.6187], ["O", 0.6947, 0.0326, 0.9405], ["O", 0.3732, 0.9683, 0.4873], ["Y", 0.0693, 0.2828, 0.6617], ["Y", 0.5132, 0.2707, 0.6515], ["O", 0.7, 0.5434, 0.6894], ["O", 0.9548, 0.158, 0.5334], ["O", 0.8681, 0.9373, 0.4657], ["Y", 0.8085, 0.2235, 0.9091], ["Zr", 0.5248, 0.7366, 0.8975], ["O", 0.1407, 0.3875, 0.8193], ["O", 0.3055, 0.9559, 0.5723], ["Zr", 0.3672, 0.7973, 0.6054], ["O", 0.1163, 0.395, 0.7231], ["O", 0.3194, 0.4748, 0.5595], ["O", 0.152, 0.1837, 0.6018], ["Zr", 0.1239, 0.8372, 0.6635], ["O", 0.5679, 0.4023, 0.6049], ["O", 0.6651, 0.418, 0.8134], ["O", 0.1806, 0.0033, 0.869], ["Y", 0.8748, 0.7219, 0.9083], ["O", 0.3109, 0.0618, 0.9418], ["O", 0.5602, 0.5999, 0.7615], ["O", 0.6304, 0.1446, 0.5732], ["Zr", 0.4987, 0.0296, 0.9414], ["Y", 0.6425, 0.3227, 0.5433], ["O", 0.7002, 0.984, 0.6662], ["Zr", 0.2053, 0.6796, 0.9176], ["O", 0.9067, 0.8772, 0.8655]]}, "structure_after_r2scan": {"lattice_angstrom": [[11.355, 0.0, 0.0], [0.0, 11.355, 0.0], [0.0, 0.0, 31.906]], "sites_fractional": [["Ga", 0.9928, 0.9957, 0.4375], ["In", 0.2252, 0.1968, 0.4587], ["Ga", 0.0056, 0.49, 0.4347], ["In", 0.2197, 0.7191, 0.4419], ["Ga", 0.4825, 0.0196, 0.4524], ["In", 0.7801, 0.2878, 0.4352], ["Ga", 0.5339, 0.5325, 0.4603], ["In", 0.7678, 0.7648, 0.4519], ["P", 0.1268, 0.3509, 0.4023], ["P", 0.3795, 0.1349, 0.4031], ["P", 0.1109, 0.8661, 0.3974], ["P", 0.3929, 0.6221, 0.4077], ["P", 0.6088, 0.3903, 0.4049], ["P", 0.8898, 0.1331, 0.3957], ["P", 0.6093, 0.8811, 0.4086], ["P", 0.8841, 0.6319, 0.4009], ["Ga", 0.0064, 0.2526, 0.3535], ["In", 0.2528, 0.0015, 0.3572], ["Ga", 0.9963, 0.7469, 0.3537], ["In", 0.2558, 0.4957, 0.3599], ["Ga", 0.4989, 0.2548, 0.358], ["In", 0.743, 0.9967, 0.3585], ["Ga", 0.5015, 0.754, 0.3605], ["In", 0.7483, 0.5041, 0.3566], ["P", 0.1144, 0.125, 0.3114], ["P", 0.3856, 0.375, 0.3114], ["P", 0.1144, 0.625, 0.3114], ["P", 0.3856, 0.875, 0.3114], ["P", 0.6144, 0.125, 0.3114], ["P", 0.8856, 0.375, 0.3114], ["P", 0.6144, 0.625, 0.3114], ["P", 0.8856, 0.875, 0.3114], ["Ga", 0.0, 0.0, 0.2669], ["In", 0.25, 0.25, 0.2669], ["Ga", 0.0, 0.5, 0.2669], ["In", 0.25, 0.75, 0.2669], ["Ga", 0.5, 0.0, 0.2669], ["In", 0.75, 0.25, 0.2669], ["Ga", 0.5, 0.5, 0.2669], ["In", 0.75, 0.75, 0.2669], ["P", 0.1144, 0.375, 0.2224], ["P", 0.3856, 0.125, 0.2224], ["P", 0.1144, 0.875, 0.2224], ["P", 0.3856, 0.625, 0.2224], ["P", 0.6144, 0.375, 0.2224], ["P", 0.8856, 0.125, 0.2224], ["P", 0.6144, 0.875, 0.2224], ["P", 0.8856, 0.625, 0.2224], ["Ga", 0.0, 0.25, 0.1779], ["In", 0.25, 0.0, 0.1779], ["Ga", 0.0, 0.75, 0.1779], ["In", 0.25, 0.5, 0.1779], ["Ga", 0.5, 0.25, 0.1779], ["In", 0.75, 0.0, 0.1779], ["Ga", 0.5, 0.75, 0.1779], ["In", 0.75, 0.5, 0.1779], ["P", 0.1144, 0.125, 0.1335], ["P", 0.3856, 0.375, 0.1335], ["P", 0.1144, 0.625, 0.1335], ["P", 0.3856, 0.875, 0.1335], ["P", 0.6144, 0.125, 0.1335], ["P", 0.8856, 0.375, 0.1335], ["P", 0.6144, 0.625, 0.1335], ["P", 0.8856, 0.875, 0.1335], ["Ga", 0.9954, 0.0042, 0.0902], ["In", 0.2461, 0.2546, 0.0886], ["Ga", 0.0014, 0.4992, 0.0876], ["In", 0.2459, 0.7515, 0.089], ["Ga", 0.5053, 0.9979, 0.0889], ["In", 0.7452, 0.2516, 0.0862], ["Ga", 0.5014, 0.5023, 0.0861], ["In", 0.7578, 0.7387, 0.0874], ["P", 0.1086, 0.3743, 0.0407], ["P", 0.3915, 0.1316, 0.0469], ["P", 0.1124, 0.8865, 0.0464], ["P", 0.3702, 0.62, 0.0432], ["P", 0.6272, 0.3868, 0.0364], ["P", 0.8682, 0.1047, 0.0433], ["P", 0.6191, 0.8648, 0.045], ["P", 0.89, 0.6115, 0.038], ["Ga", 0.9857, 0.2344, 0.0048], ["In", 0.251, 0.0118, 0.0039], ["Ga", 0.9982, 0.7635, 0.003], ["In", 0.2563, 0.4822, 0.9929], ["Ga", 0.4855, 0.2678, 0.0014], ["In", 0.7665, 0.9486, 0.9931], ["Ga", 0.4785, 0.76, 0.0044], ["In", 0.7937, 0.4649, 0.9816], ["O", 0.2077, 0.7587, 0.506], ["Zr", 0.4671, 0.5356, 0.5736], ["O", 0.313, 0.5439, 0.7372], ["O", 0.0639, 0.6465, 0.684], ["O", 0.7314, 0.871, 0.7952], ["O", 0.662, 0.3325, 0.8917], ["Y", 0.4774, 0.5796, 0.6907], ["Y", 0.9037, 0.7753, 0.5739], ["O", 0.0528, 0.1462, 0.8062], ["Y", 0.9826, 0.052, 0.5977], ["O", 0.6819, 0.2871, 0.6754], ["O", 0.4168, 0.2725, 0.8586], ["O", 0.9408, 0.854, 0.6399], ["O", 0.316, 0.8748, 0.6608], ["O", 0.506, 0.7673, 0.8245], ["O", 0.6705, 0.7767, 0.8961], ["O", 0.3205, 0.7547, 0.8859], ["O", 0.7935, 0.3691, 0.5659], ["O", 0.5902, 0.2047, 0.7582], ["O", 0.9863, 0.6362, 0.773], ["O", 0.8581, 0.6304, 0.6326], ["O", 0.4816, 0.9268, 0.8906], ["O", 0.2797, 0.7286, 0.7989], ["Y", 0.2464, 0.2177, 0.8271], ["O", 0.6406, 0.59, 0.5735], ["O", 0.6157, 0.663, 0.4781], ["Y", 0.6582, 0.9316, 0.8533], ["O", 0.8916, 0.1645, 0.6416], ["Zr", 0.7558, 0.4686, 0.8559], ["Zr", 0.2233, 0.3042, 0.5716], ["O", 0.1152, 0.0469, 0.4725], ["O", 0.6049, 0.9261, 0.5382], ["O", 0.0887, 0.3758, 0.5338], ["O", 0.8324, 0.4023, 0.7486], ["O", 0.9054, 0.3977, 0.467], ["O", 0.3469, 0.2655, 0.7689], ["O", 0.7957, 0.5326, 0.9206], ["Y", 0.4354, 0.0657, 0.5449], ["O", 0.4174, 0.9048, 0.9851], ["O", 0.8805, 0.3031, 0.9658], ["Zr", 0.1337, 0.1165, 0.9194], ["Y", 0.0991, 0.0273, 0.7449], ["O", 0.8049, 0.636, 0.8376], ["Y", 0.1569, 0.5688, 0.53], ["O", 0.992, 0.9145, 0.788], ["O", 0.2822, 0.2029, 0.5202], ["O", 0.1816, 0.7298, 0.6131], ["Y", 0.7659, 0.0422, 0.5093], ["O", 0.4429, 0.3856, 0.6918], ["Y", 0.4143, 0.5935, 0.8067], ["O", 0.0421, 0.6326, 0.8839], ["O", 0.4874, 0.5504, 0.8729], ["Y", 0.8936, 0.5558, 0.7165], ["O", 0.0107, 0.6083, 0.5687], ["Zr", 0.1877, 0.9286, 0.5181], ["O", 0.1159, 0.5756, 0.4636], ["Y", 0.7876, 0.1406, 0.6936], ["O", 0.7049, 0.7984, 0.5994], ["Zr", 0.2789, 0.3639, 0.7237], ["O", 0.2287, 0.2242, 0.6876], ["Y", 0.1615, 0.6663, 0.75], ["O", 0.9577, 0.1011, 0.9004], ["O", 0.0463, 0.9042, 0.5535], ["O", 0.9041, 0.3811, 0.8464], ["Y", 0.5912, 0.2255, 0.8295], ["O", 0.4864, 0.9243, 0.7426], ["O", 0.4949, 0.0491, 0.816], ["O", 0.5671, 0.7616, 0.6896], ["O", 0.761, 0.2374, 0.497], ["O", 0.9607, 0.1721, 0.7262], ["Y", 0.3449, 0.8904, 0.83], ["O", 0.3908, 0.3746, 0.9737], ["Zr", 0.6271, 0.7406, 0.5402], ["Y", 0.6064, 0.7713, 0.7604], ["O", 0.8813, 0.8225, 0.9674], ["O", 0.2183, 0.5094, 0.9276], ["O", 0.8177, 0.9812, 0.5716], ["Zr", 0.6617, 0.9774, 0.5993], ["Zr", 0.8801, 0.7679, 0.7967], ["O", 0.524, 0.1973, 0.9499], ["Y", 0.2695, 0.0821, 0.6418], ["O", 0.731, 0.1105, 0.8555], ["O", 0.1646, 0.2641, 0.8923], ["Zr", 0.4428, 0.0972, 0.7572], ["O", 0.1044, 0.0096, 0.6649], ["Y", 0.7436, 0.4639, 0.6254], ["O", 0.4411, 0.0954, 0.6859], ["Y", 0.6435, 0.395, 0.7392], ["Zr", 0.0385, 0.5552, 0.6291], ["Zr", 0.4896, 0.9198, 0.6785], ["O", 0.7975, 0.7282, 0.7346], ["O", 0.1223, 0.7288, 0.9683], ["O", 0.3654, 0.2058, 0.5991], ["Zr", 0.9187, 0.3153, 0.5267], ["O", 0.9278, 0.434, 0.6577], ["O", 0.4411, 0.7113, 0.5518], ["Y", 0.9862, 0.318, 0.7776], ["O", 0.4132, 0.6291, 0.6272], ["Y", 0.4729, 0.376, 0.9094], ["O", 0.4859, 0.924, 0.612], ["O", 0.4996, 0.6797, 0.9558], ["O", 0.274, 0.0411, 0.7809], ["Y", 0.7595, 0.766, 0.665], ["O", 0.5158, 0.4517, 0.5103], ["O", 0.5617, 0.115, 0.491], ["O", 0.1377, 0.8424, 0.7242], ["Y", 0.0729, 0.4318, 0.8755], ["O", 0.0992, 0.1364, 0.981], ["O", 0.7948, 0.759, 0.5175], ["Zr", 0.9914, 0.0111, 0.8441], ["O", 0.1455, 0.4169, 0.6226], ["O", 0.6781, 0.0206, 0.9419], ["O", 0.3592, 0.9707, 0.4882], ["Y", 0.0437, 0.2751, 0.6665], ["Y", 0.5113, 0.2558, 0.6459], ["O", 0.6749, 0.5359, 0.6857], ["O", 0.941, 0.1498, 0.5366], ["O", 0.8611, 0.9359, 0.4633], ["Y", 0.7741, 0.1808, 0.9164], ["Zr", 0.5038, 0.7176, 0.896], ["O", 0.15, 0.3851, 0.8175], ["O", 0.2835, 0.9517, 0.572], ["Zr", 0.3469, 0.7884, 0.6018], ["O", 0.0988, 0.3951, 0.7267], ["O", 0.3042, 0.4682, 0.5584], ["O", 0.1275, 0.1835, 0.6051], ["Zr", 0.1085, 0.8292, 0.663], ["O", 0.553, 0.3938, 0.6001], ["O", 0.6501, 0.4057, 0.8108], ["O", 0.1571, 0.0002, 0.8671], ["Y", 0.8515, 0.7185, 0.9035], ["O", 0.2977, 0.0599, 0.9407], ["O", 0.5437, 0.5859, 0.758], ["O", 0.601, 0.1444, 0.5814], ["Zr", 0.4791, 0.0204, 0.9422], ["Y", 0.623, 0.3053, 0.5386], ["O", 0.6764, 0.9764, 0.6658], ["Zr", 0.1838, 0.6772, 0.9149], ["O", 0.8903, 0.8636, 0.8587]]}, "definitions": "The barrier for holes is the channel's valence edge less the insulator's, and that for electrons is the insulator's conduction edge less the channel's. By our own rule, the glass's valence edge passes over one filled level for every 20 anions, which in oxides usually puts it 0.2 to 0.7 eV under the highest, and with nitrogen can put it further. Its conduction edge passes over up to as many empty levels that are spread over fewer than ten atoms.", "run_times": ["r²SCAN and HSE06 on the channel's crystal in our DFT code (8 atoms): 85 s on 16 vCPUs (Intel Xeon).", "melt, quench and vibrations of the glass with PET-MAD, 6 runs (100 atoms): 1,414 to 1,990 s each on 4 vCPUs (AMD EPYC).", "r²SCAN relaxation of the glass in our DFT code, 6 runs (100 atoms): 198 to 527 s each on 16 vCPUs (AMD EPYC, Intel Xeon).", "levels of the glass in our DFT code, once with HSE06 and twice with dielectric-dependent PBE0, 6 runs (100 atoms): 188 to 588 s each on 16 vCPUs (AMD EPYC, Intel Xeon).", "melt and quench of the insulator on the channel with PET-MAD, 10 runs (227 atoms): 833 to 1,449 s each on 16 vCPUs (AMD EPYC).", "r²SCAN relaxation of the stack in our DFT code, 10 runs (227 atoms): 212 to 388 s each on 16 vCPUs (AMD EPYC, Intel Xeon)."]}